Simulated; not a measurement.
{"formula": "KPb2", "space_group": "P6_3/mmc", "property": "relaxed structure and formation energy", "method": {"name": "r²SCAN", "program": "our DFT code", "known_error": "On alloys and other crystals with few anions or none in our tests, it missed measured formation enthalpies by 0.05 eV per atom and volumes by 1.5% on average. Its competing phases and elements may have used one too. Put on one zero, their energies agreed within 0.13 meV per atom in nine of ten, but about one magnetic run in fifty ended in another state."}, "notes": ["A learned potential took the relaxation's first steps, and DFT finished it. No distortion of lower symmetry was looked for, except any that an order of spins or orbitals brings, so the crystal may be unstable against one.", "The hull is built from a list of measured and predicted phases of these elements, in the same method. Most of those were relaxed by a learned potential and then loosely by DFT, which in a few left the potential's cell as it was.", "Without spin–orbit coupling, which lowers free atoms of Tl, Pb, Bi and Po, the cohesive energy is too high.", "The states at the Fermi level are averaged over about 0.1 eV.", "A label such as Pb1 counts that element's sites, in the structure's order.", "The formation energy is relative to bcc K and fcc Pb."], "structure": {"cell": {"a": 6.714, "c": 10.832}, "sites": [["K", "4f", "1/3", "2/3", 0.0651], ["Pb", "2a", 0, 0, 0], ["Pb", "6h", 0.8332, 0.6664, 0.25]], "relaxed_in": "r²SCAN", "before_relaxation": {"source": "a measured one from the Crystallography Open Database", "space_group": "P6_3/mmc", "cell": {"a": 6.66, "c": 10.76}, "sites": [["K", "4f", "1/3", "2/3", 0.063], ["Pb", "2a", 0, 0, 0], ["Pb", "6h", 0.833, 0.666, 0.25]]}}, "values": {"formation_energy_eV_per_atom": -0.271, "energy_above_hull_meV_per_atom": 13, "cohesive_energy_eV_per_atom": 2.43, "band_gap_eV": 0.0, "states_at_fermi_level_per_eV_per_atom": 0.39, "unenhanced_sommerfeld_coefficient_mJ_per_K2_per_mol_of_atoms": 0.91, "density_g_per_cm3": 7.12, "volume_Å3_per_atom": 35.24, "magnetic_order": "none", "formation_energy_with_spin_orbit_eV_per_atom": -0.307, "band_gap_with_spin_orbit_eV": 0.0, "states_at_fermi_level_with_spin_orbit_per_eV_per_atom": 0.45, "dimensions_of_bonding": 3, "is_polar": false, "nearest_neighbours_Å": {"Pb–Pb": 3.33, "K–Pb": 3.91}, "neighbours": {"K": "12 Pb (6 at 3.91, 3 at 3.92 and 3 at 3.94 Å) and 4 K (1 at 4.01 and 3 at 4.12 Å)", "Pb1": "6 Pb at 3.33 Å and 6 K at 3.94 Å", "Pb2": "6 Pb (2 at 3.33 and 4 at 3.36 Å) and 6 K (4 at 3.91 and 2 at 3.92 Å)"}, "lowest_mixture_of_other_formulas": [{"formula": "K4Pb9", "space_group": "P2_1/m", "share_of_atoms": 0.867, "formation_energy_eV_per_atom": -0.271, "structure_is_from": "the Materials Project"}, {"formula": "KPb", "space_group": "I4_1/acd", "share_of_atoms": 0.133, "formation_energy_eV_per_atom": -0.368, "structure_is_from": "the Materials Project"}], "energy_above_that_mixture_meV_per_atom": 13}, "measured": ["Measured at an unlisted temperature: a = 6.660 Å and c = 10.760 Å (Zeitschrift für anorganische und allgemeine Chemie 283, 142, 1956; COD 1523701). The relaxed volume is 2.3% larger. In the measured cell, the relaxed fractional coordinates put every atom within 0.03 Å of its measured place.", "Measured: volume 34.44 Å³/atom (diffraction)."], "notes_on_the_results": {"notes": ["The values with spin–orbit coupling rest on a further run, with no atom moved. All the others leave it out. In our tests on six compounds, our DFT code and VASP differed by 0.01 eV per atom on average in the coupling's effect on the formation energy. The coupling's change in the states at the Fermi level is only rough, above all near a band's edge, since its tetrahedra aren't corrected for the bands' curvature.", "Another structure of this formula, one built by analogy with a form of KIn₂, in space group Imma, lies 21 meV per atom above the crystal.", "The relaxed crystal is itself among the listed phases, one from the Materials Project, and the Materials Project or the COD lists a sample in its space group.", "No moments survive from a start with parallel spins."]}, "run_times": {"relaxation_and_ground_state": ["Our DFT code, r²SCAN single point, 3 runs (12 atoms): from 17 s (108 k-points, light settings) to 34 s (108 k-points, spin-polarised, light settings) on 4 vCPUs (AMD EPYC), summing to 69 s.", "Our DFT code, r²SCAN relaxation, 2 runs (12 atoms): 11 s (320 k-points, 4 steps) and 14 s (144 k-points, 5 steps) on 16 vCPUs (AMD EPYC).", "Our DFT code, r²SCAN single point with band energies (12 atoms, 144 k-points, bands at 64 k-points): 12 s on 16 vCPUs (AMD EPYC).", "Our DFT code, r²SCAN single point with density of states (12 atoms, 75 k-points, 600-point k-mesh for the density of states): 9 s on 16 vCPUs (AMD EPYC).", "Our DFT code, r²SCAN+SOC single point with density of states (12 atoms, 75 k-points, 600-point k-mesh for the density of states): 27 s on 16 vCPUs (AMD EPYC).", "Together these used 24 vCPU-minutes."]}}